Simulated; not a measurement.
{"fragment": "CCHCHCHCHC", "formula": "C6H4", "face": "Ir(111)", "about": "Part of a network of reactions for the thermal atomic layer deposition of Ir on itself. The slab was cut from the crystal at rev-vdW-DF2's lattice (a = 3.859 Å), and is 11.1 Å thick, with its lowest 67% of atoms held. In rev-vdW-DF2's tests of this slab with Cl, CO and an adatom, a finer k-mesh than the energies' moved an energy of adsorption by up to 0.02 eV (1.0%), a wider cell (where the site was the same) by 0.05 eV (2.3%), and more held layers by 0.06 eV (2.9%), where the percentages are of those energies' mean size.", "method": "Plane-wave PAW DFT. rev-vdW-DF2 made the structures and vibrations, from starts that learned potentials proposed, and r²SCAN+rVV10, optB88-vdW and RPBE are single points on those structures. optB88-vdW is close kin to rev-vdW-DF2, so their agreement shows little, and RPBE has no dispersion, so it binds large fragments too weakly. A star marks what is adsorbed. Each fragment is alone in its cell on a clean face, where a film that grows is crowded and rough. Energies are electronic, with no zero-point energy unless they say so. The slab is Ir96, with its lowest 64 atoms held, in a cell of 1.03 nm² by 30 Å, with a dipole correction. Its k-mesh is 2×2 shifted for structures and 3×3 shifted for energies, which are extrapolated from a Gaussian smearing of 0.2 eV. Each energy had a search for lower electronic states. rev-vdW-DF2's also tested for a magnet, and the other methods have spin only where it found one. Free molecules and solids were relaxed in rev-vdW-DF2 too, in cells and meshes of their own, and each method has one cutoff for them and the slab. Atoms count as bonded within 1.22 times the sum of their covalent radii plus 0.1 Å, and hollows of different stacking aren't told apart. Wavenumbers are with the slab held still, so by the reduced mass the stretch of a bond to one of its atoms is too low, by up to about half where that atom is much the lighter.", "search": "The learned potential PET-MAD relaxed 64 starts, which were made by docking it at random sites. It then tried 32 changes to the lowest. Another learned potential relaxed 96 more starts. DFT relaxed 5 of the proposed structures.", "known_errors": ["Against 9 binding energies of H, O and small molecules on Ru, Rh and Ir, derived from measurements, the mean absolute error was 0.33 eV (29% of the mean size) in rev-vdW-DF2, 0.49 (43%) in r²SCAN+rVV10, 0.33 (29%) in optB88-vdW and 0.29 (25%) in RPBE. In rev-vdW-DF2, all of them were too strong. RPBE's error is mostly that of NH₃ and two alkanes, which it binds too weakly or not at all. In rev-vdW-DF2, 7 differences between them of over 0.2 eV (0.61 on average) were 25% off, and 100% had the right sign. So rev-vdW-DF2 missed our pass mark (0.2 eV and 25%, with differences under 50% off and 85% right in sign). Trends between faces are barely tested. No measured case had a halogen, a precursor or a large ligand, or was on Mo or a compound.", "A random 75 early fragments were searched again, about three times as hard and from another seed. In rev-vdW-DF2 that found a state over 0.1 eV lower (3% of a mean formation energy) in 6 of them, by at most 0.8 eV. The larger ones among them had had about 50 to 65 starts on PET-MAD, where later ones have 112."], "first_starts_that_became_something_else_on_PET-MAD": {"cyclo[CCH(C)CHCHCH]*": 2, "cyclo[CCCHCHCHCH]*": 2}, "formation_energy_eV": {"reaction": "6 CH4(g) → CCHCHCHCHC* + 10 H2(g)", "rev-vdW-DF2": 5.3, "r²SCAN+rVV10": 5.76, "optB88-vdW": 5.53, "RPBE": 7.51, "range": "2.21 eV, 37% of their mean size (0.46 eV without RPBE)", "signs": "agree"}, "in_rev-vdW-DF2": {"bonded": "C to 3 Ir (×2); C to 1 Ir (×4)", "bonds_to_the_slab_Å": {"C1–Ir(s)": [2.0, 2.0, 2.13], "C2–Ir(s)": [2.17], "C4–Ir(s)": [2.21], "C6–Ir(s)": [2.22], "C8–Ir(s)": [2.17], "C10–Ir(s)": [2.0, 2.01, 2.13]}, "own_bonds_Å": {"C1–C2": 1.44, "C2–C4": 1.5, "C4–C6": 1.42, "C6–C8": 1.5, "C8–C10": 1.44}, "bader_charge_e": -0.74, "bader_charges_e": {"C1": -0.39, "C2": -0.05, "C4": -0.06, "C6": -0.06, "C8": -0.05, "C10": -0.39}, "work_function_eV": {"clean": 5.75, "with_it": 4.83}, "d_band_centre_of_the_bonded_atoms_when_clean_eV": -2.13, "largest_move_of_a_slab_atom_Å": 0.26, "wavenumbers_cm-1": "227 265 312 369 381 441 473 486 527 532 596 603 697 794 810 840 901 924 1029 1132 1137 1179 1271 1277 1333 1404 3018 3019 3020 3033", "poses_and_their_eV_above_it_on_the_structures_mesh": [["C to 3 Ir (×2); C to 1 Ir (×4)", 0.0], ["C to 3 Ir (×2); C to 1 Ir (×4)", 0.05], ["C to 3 Ir (×2)", 0.24], ["C to 3 Ir (×2)", 0.32], ["C to 3 Ir (×2); C to 1 Ir (×2)", 0.39]], "structure_Å": "C1 0.00 0.00 1.32; C2 -0.80 0.89 2.10; H3 -1.53 0.52 2.83; C4 -0.21 2.26 2.28; H5 0.79 2.27 2.73; C6 -0.92 3.49 2.28; H7 -0.41 4.35 2.73; C8 -2.40 3.65 2.11; H9 -3.08 3.20 2.83; C10 -2.78 4.80 1.33; Ir(s) 1.35 0.76 0.05; Ir(s) -0.07 -1.61 0.14; Ir(s) -1.52 0.80 0.05; Ir(s) -0.06 3.16 0.26; Ir(s) -2.83 3.09 0.05; Ir(s) -1.43 5.57 0.05; Ir(s) -4.21 5.54 0.15"}, "run_times": ["a search for a fragment's poses with the learned potential PET-MAD (106 atoms): 338 s on 16 vCPUs (AMD EPYC).", "relaxations with a learned potential, and not DFT (106 atoms): 15 s on one shared H100.", "rev-vdW-DF2 relaxation of a slab, 6 runs (96 to 106 atoms): 58 to 158 s each on 16 vCPUs (AMD EPYC).", "rev-vdW-DF2 single point on a slab, with a search for lower electronic states, 3 runs (96 to 106 atoms): 37 to 456 s each on 16 vCPUs (AMD EPYC).", "r²SCAN+rVV10 single point on a slab, with a search for lower electronic states, 2 runs (96 to 106 atoms): 224 to 276 s each on 16 vCPUs (AMD EPYC).", "optB88-vdW single point on a slab, with a search for lower electronic states, 2 runs (96 to 106 atoms): 70 to 72 s each on 16 vCPUs (AMD EPYC).", "RPBE single point on a slab, with a search for lower electronic states, 2 runs (96 to 106 atoms): 52 to 58 s each on 16 vCPUs (AMD EPYC).", "rev-vdW-DF2 force constants of an adsorbate by finite differences in the DFT code, 2 runs (106 atoms): 738 to 826 s each on 16 vCPUs (AMD EPYC)."]}